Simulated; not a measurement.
{"formula": "TiMn6Al5", "space_group": "Immm", "property": "magnetic ground state among collinear orders", "method": {"name": "r²SCAN", "program": "dft", "known_error": "On metals of V to Ni other than oxides and halides in our tests, it told rightly whether a magnet has a net moment or is an antiferromagnet in 82 of 96, made strong magnets' net moments 14% too large on average, and gave moments to 13 of 22 that have no magnetic order. Its competing phases and elements may have used one too. Put on one zero, their energies agreed within 0.13 meV per atom in nine of ten, but about one magnetic run in fifty ended in another state."}, "notes": ["The moments are spins alone, and a site's is that within a sphere whose radius is about 0.4 of its atom's shortest bond.", "A label such as Mn1 counts that element's sites, in the structure's order.", "Moments that are too large can reverse the polarisation's sign, as they do in iron.", "In our tests r²SCAN made most magnetic metals' net moments too large, a few by over half. A weak moment can be several times too large, and even a large one may not be real.", "r²SCAN's large moments on Mn made several metals' volumes over 5% too large in our tests."], "caution": "Some of these results are doubtful; see the notes after them.", "values": {"magnetic_order": "ferrimagnetic", "kind_of_order_is_decided_in_this_method": true, "net_moment_μB_per_formula_unit": 18.23, "magnetisation_T": 1.24, "site_moments_μB": {"Ti": -1.18, "Mn1": 3.3, "Mn2": 3.37, "Al1": -0.08, "Al2": -0.12, "Al3": -0.09}, "spin_polarisation_at_fermi_level_percent": -33, "list_of_orders": [{"order": "the ground state's order (spins opposed in all of the Mn1–Ti pairs at 2.66 Å, all of the Mn2–Ti pairs at 2.66 Å, none of the Mn1–Mn1 pairs at 3.02 Å and none of the Mn2–Mn2 pairs at 3.03 Å)", "energy_meV_per_magnetic_atom": 0}, {"order": "spins opposed in all of the Mn1–Ti pairs at 2.66 Å, all of the Mn2–Ti pairs at 2.66 Å, none of the Mn1–Mn1 pairs at 3.02 Å and all of the Mn2–Mn2 pairs at 3.03 Å", "energy_meV_per_magnetic_atom": 40}, {"order": "spins opposed in all of the Mn1–Ti pairs at 2.66 Å, all of the Mn2–Ti pairs at 2.66 Å, all of the Mn1–Mn1 pairs at 3.02 Å and half of the Mn2–Mn2 pairs at 3.03 Å", "energy_meV_per_magnetic_atom": 64}]}, "structure": {"cell": {"a": 4.315, "b": 6.124, "c": 12.936}, "sites": [["Ti", "2a", 0, 0, 0], ["Mn", "4h", 0, 0.2464, 0.5], ["Mn", "8l", 0, 0.2511, 0.1676], ["Al", "2d", 0.5, 0, 0.5], ["Al", "4i", 0, 0, 0.3328], ["Al", "4j", 0.5, 0, 0.1623]], "relaxed_in": "r²SCAN", "starting_structure": "a calculated one from the Alexandria database"}, "ground_state": {"method": "r²SCAN", "program": "dft", "energy_above_hull_meV_per_atom": 17}, "notes_on_the_results": {"notes": ["By their coarse meshes of k-points, the list's energies can be several meV off.", "The polarisation is averaged over about 0.1 eV, and is negative since it favours the minority spin.", "This is the lowest state found from 33 collinear starts. The list's distances and energies, per Mn, are from rougher runs with fewer k-points, on the structure relaxed from parallel spins. The list leaves out further states, from +99 up."]}}